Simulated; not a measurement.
{"formula": "La3Ge7", "space_group": "Cmmm", "property": "optical response and colour of a metal", "method": {"name": "r²SCAN", "program": "dft", "known_error": "In our tests on 21 metals, its reflectance near 633 nm missed the measured one by 4 percentage points in the median, but by 19 to 28 in copper, TiN and AuAl₂, and in an earlier test by 38 in VN."}, "notes": ["The spectrum is that of independent particles, without local fields or spin–orbit coupling. The free electrons' damping isn't calculated, but taken as 0.1 eV. The transitions between bands are smeared by 0.1 eV, and their lifetimes, which would smooth peaks and dips, are left out.", "A reflectance is a flat surface's at normal incidence, and the colour is that of its mirror reflection in daylight. They and ε are means over polarisations. The film is free-standing and has that mean ε, and the sunlight is AM1.5G. The sphere is far smaller than the wavelength, and a value for a range is a mean over photon energy. The dip is the lowest clear local minimum from 390 to 750 nm, and its place is only rough.", "r²SCAN misplaces the f levels of La, so the transitions from or to them are unreliable.", "The lowest plasmon is taken as the first energy at which ε₁ rises through zero with an ε₂ under 2, or under 5 if that zero is sharp. The strongest peak of energy loss can lie far higher. Over 8 eV ε₁ often grazes zero, so the plasmon can be many eV wide, and another zero could have counted. Its energy hasn't been tested against measurement."], "structure": {"cell": {"a": 4.179, "b": 26.193, "c": 4.315}, "sites": [["La", "2a", 0, 0, 0], ["La", "4i", 0, 0.1784, 0], ["Ge", "2c", 0.5, 0, 0.5], ["Ge", "4i", 0, 0.4108, 0], ["Ge", "4j", 0, 0.0899, 0.5], ["Ge", "4j", 0, 0.2788, 0.5]], "relaxed_in": "r²SCAN", "starting_structure": "a guess, made by putting other elements into another crystal's structure, and relaxing or resizing it with learned potentials"}, "values": {"unscreened_plasma_energy_of_free_electrons_eV": 3.79, "least_unscreened_plasma_energy_over_polarisations_eV": 2.27, "polarisation_of_plasmon_and_onset": "along a", "lowest_plasmon_eV": 14.7, "interband_onset_eV": null, "reflectance_percent": {"450 nm": 53, "550 nm": 55, "633 nm": 61, "650 nm": 62}, "permittivity_at_633_nm": {"ε1": -5.8, "ε2": 18}, "dip_in_reflectance": {"wavelength_nm": 480, "reflectance_percent": 52}, "interband_ε2": {"0.5 eV": 102, "0.75 eV": 63, "1 eV": 53, "1.25 eV": 36, "1.5 eV": 24, "2 eV": 17, "3 eV": 19, "5 eV": 7.7}, "plasmonic_quality_−ε1/ε2_at_633_nm": 0.32, "colour_CIELAB": {"L*": 80, "a*": 4, "b*": 3, "C*": 5}, "sunlight_absorbed_by_an_opaque_piece_percent": 36, "daylight_through_a_10_nm_film_percent": 27, "width_of_hyperbolic_range_eV": 0.0, "absorption_of_a_small_sphere_in_water_um2_per_um3": {"400 to 700 nm": 15, "700 to 1350 nm": 3.9}, "mean_interband_ε2_from_800_to_2500_nm": 52}, "ground_state": {"method": "r²SCAN", "program": "dft", "energy_above_hull_meV_per_atom": 141, "magnetic_order": "none"}, "notes_on_the_results": {"notes": ["The free electrons' plasma energy is 3.79 eV (4.4 along a, 2.3 along b and 4.3 along c). The plasmon is given for light polarised along a, where the crystal conducts best. With the transitions between bands, the lowest plasmon lies at 14.70 eV, where that polarisation's ε₁ rises through zero and ε₂, with the free electrons' part, is 0.33.", "For light polarised along a, the ε₂ of the transitions between bands is already over 1 at 0.3 eV, the lowest energy that is looked at, so no onset is given. A clear window, in which it stays under 1 just above the plasmon, is looked for only where the plasmon lies under 5 eV.", "At 633 nm, by axis, ε is −12 + 19i along a, 4.5 + 21i along b and −9.9 + 14i along c. Depending on the polarisation, it reflects 67% along a, 51% along b and 65% along c, a contrast of 16 points.", "The absorption of a small sphere of it in water has no strong, clear peak between 0.5 and 5 eV, but rises to 70 μm² per μm³ by 5 eV. The sphere's plasmon needs ε₁ near −3.5 and a small ε₂.", "From 0.74 eV to 2.67 eV, ε₁ is negative for one polarisation and positive for another, and that is the widest of several such stretches. But to count as hyperbolic it has to be larger in size than ε₂ in both, and no such range is 0.05 eV wide. Within that stretch it comes nearest at 2.36 eV, where ε is −5.6 + 13i along a, 8.1 + 21i along b and −3.5 + 12i along c."]}, "run_times": {"this_property": ["r²SCAN single point with independent-particle optics (10 atoms, 384 k-points, 192-point k-mesh for the optics, 170 bands, k·p interpolation between the k-points): 2.8 min on 4 vCPUs (AMD EPYC)."]}}